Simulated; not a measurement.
{"formula": "Hf2InC", "space_group": "P6_3/mmc", "property": "sound speeds, the Debye temperature, and rough estimates of the thermal conductivity", "method": {"name": "Christoffel's equation for sound, starting from the crystal as relaxed in PBE", "program": "dft", "run_in": "PBE", "by_quantity": ["Debye temperature, longitudinal speed of sound, transverse speed of sound: PBE, from the elastic constants"], "in_general": "The elastic constants, from strained cells in the ground state's own method, give the speeds and the Debye temperature. Cahill's model gives the conductivity of a glass, and Slack's formula a rough one for the crystal, with no scattering calculated and the anharmonicity guessed from Poisson's ratio. In our test on 51 measured crystals, with r²SCAN's elastic constants, Slack's was typically off by a factor of 2.6, either way. The ground state's own program gives the stresses. Our own scripts fit the elastic constants to them, and apply the published formulas."}, "structure": {"cell": {"a": 3.327, "c": 14.881}, "sites": [["Hf", "4f", "1/3", "2/3", 0.582], ["In", "2c", "1/3", "2/3", 0.25], ["C", "2a", 0, 0, 0]], "relaxed_in": "PBE", "starting_structure": "a calculated one from the Materials Project"}, "values": {"longitudinal_sound_speed_of_a_polycrystal_in_km/s": 4.74, "shear_sound_speed_of_a_polycrystal_in_km/s": 2.88, "Debye_mean_of_the_sound_speeds_in_km/s": 3.17, "highest_sound_speed_in_any_direction_in_km/s": 4.94, "lowest_sound_speed_in_any_direction_in_km/s": 2.69, "acoustic_impedance_of_a_polycrystal_in_MRayl": 53.4, "Debye_temperature_from_the_elastic_constants_in_K": 362, "least_lattice_thermal_conductivity_at_300_K_by_Cahill's_model_in_W/(m_K)": 0.79, "lattice_thermal_conductivity_at_300_K_by_Slack's_formula_in_W/(m_K)": null}, "notes_on_the_results": {"notes": ["Sound, from the elastic constants by the DFT code's PBE: in a polycrystal 4.74 km/s lengthwise and 2.88 in shear, from a bulk modulus of 129 GPa, a shear modulus of 93.1 GPa and a density of 11.26 g/cm³. Its acoustic impedance is 53.4 MRayl.", "The three waves' speeds in km/s are 4.94, 3.05 and 2.69 along a; 4.62, 2.69 and 2.69 along c. Over all directions they range from 2.69 to 4.94.", "Debye temperature: 362 K, from a mean speed of 3.17 km/s, which is over the single crystal's directions and weights the slowest waves most.", "Cahill's model gives 0.79 W/(m K) at 300 K for the conductivity that its lattice would have as a glass, which is roughly the least that it could have.", "In PBE it is a metal, whose electrons carry and scatter heat, so Slack's estimate is left out."]}, "run_times": {"this_calculation": ["PBE relaxation in a fixed cell for the elastic constants, 4 runs (8 atoms, 2,000 k-points): from 9 s (3 steps) to 2.3 min (5 steps) on 16 vCPUs, summing to 3.8 min."]}}